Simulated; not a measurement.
{"formula": "Sc5Ti", "space_group": "Cmmm", "property": "Bader charges", "method": {"name": "r²SCAN, with Bader's analysis of an all-electron density by linearised augmented plane waves (LAPW), on the structure that was relaxed by PAW", "program": "The DFT code, after a first analysis in the DFT code", "known_error": "LAPW is used since a first analysis by PAW showed a very flat density between the atoms. There a small change of the density can create, remove or multiply the electrons outside the atoms, and the DFT code warns that even a small error or strain can change an atom's charge by over 1 e. We give no figure for LAPW's own error, and these values are for one functional, one volume and one k-mesh, and for its default basis. A larger basis can still change or remove a faint maximum."}, "notes": ["Sites are numbered by element in the order of the structure's list, and are given only where an element's atoms differ by 0.05 e or more.", "A Bader charge is not an oxidation state: in a salt it's usually smaller, and in an alloy it also counts how the atoms share the space.", "Our own script averages the atoms' charges, and gives any maximum of the density on a bond between two like atoms of a non-metal or metalloid to those atoms.", "Electrons between the atoms, as in an electride, count as an atom's unless the density has a maximum there.", "The remaining notes are on the crystal's structure and ground state.", "r²SCAN can give a metal moments that are too large, or that the real one lacks, and can choose the wrong order."], "structure": {"cell": {"a": 4.791, "b": 12.473, "c": 4.791}, "sites": [["Sc", "2a", 0, 0, 0], ["Sc", "4i", 0, 0.3357, 0], ["Sc", "4j", 0, 0.1644, 0.5], ["Ti", "2c", 0.5, 0, 0.5]], "relaxed_in": "r²SCAN", "starting_structure": "a calculated one from the Alexandria database"}, "values": {"mean_charges_e": {"Sc": 0.49, "Ti": -2.15}, "charges_of_unlike_sites_e": {"Sc1": -0.05, "Sc2": 0.66, "Sc3": 0.59}, "mean_basin_volumes_Å3": {"Sc": 20.2, "Ti": 39.3}, "electrons_outside_the_atoms_per_formula_unit": 0.31}, "ground_state": {"method": "r²SCAN", "program": "dft", "energy_above_hull_meV_per_atom": 108, "magnetic_order": "ferromagnetic"}, "notes_on_the_results": {"notes": ["The density has maxima away from the nuclei, whose 0.31 electrons per formula unit belong to no atom.", "Those maxima are faint: on the way to a nearby nucleus the density falls by at most 0.55%. The charges of a formula unit's atoms add up to the electrons outside the atoms, and so depend on them too.", "No other run in this record confirms LAPW's figures.", "The LAPW run was spin-polarised, and its cell of 6 atoms ended with an absolute magnetisation of 5.39 μB, for the first analysis's 5.38."]}, "run_times": {"this_property": ["r²SCAN single point with Bader charges (6 atoms, 672 k-points, spin-polarised): 38 s on 16 vCPUs (Intel Xeon).", "r²SCAN all-electron LAPW single point with Bader charges (6 atoms, 672 k-points, spin-polarised): 4.0 min on 4 vCPUs (Intel Xeon).", "Together these used 26 vCPU-minutes."]}}